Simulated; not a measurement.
{"material": "amorphous Al₂O₃", "defect": "H in place of O", "method": "These results are calculated by density functional theory, in the hybrid HSE06 unless a key names another functional. The film is modelled by 6 periodic cells, with no surface, which were chosen from 8 for a low energy and a wide gap. First the learned potential PET-MAD-S 1.6 quenched them from the melt at about 60 K/ps, with springs to keep hot anions from pairing. r²SCAN then aged each by keeping whichever of over 100 local disturbances lowered it, and r²SCAN+rVV10 relaxed it to zero stress. Plain r²SCAN then relaxed its atoms once more. Each site is a random O atom of a cell. The film only relaxes about the defect, and isn't melted or annealed with it, so an impurity that was there during growth may be bonded otherwise. Our plane-wave PAW DFT code relaxed each charge at fixed volume and spin, first in r²SCAN (500 eV) from distorted starts and from the neighbouring charges' structures, and then in HSE06 (450 eV) from the best of those, at the k-point (¼, ¼, ¼), with Γ too for the band edges. Spin–orbit coupling and zero-point motion are left out. Charged cells have Kumagai and Oba's correction, and vertical levels that of Gake et al., both in our own code, with the film's dielectric constants from perturbation theory in r²SCAN, at Γ in one to three of its cells.", "known_error": "In our tests, mostly on vacancies, H and main-group guests in oxides and nitrides, a site's thermodynamic level in HSE06 moved by 0.05 eV in VASP at the same structures (root mean square), by 0.2 in a cell four times as large, and by 0.2 with 60% more starts, which moved a mean of six sites by 0.1. Most hardly moved, and a few by 1 eV or more. Those starts moved HSE06's vertical levels by 0.4 eV, and formation energies in both HSE06 and r²SCAN by 0.2, apart from two sites in Si₃N₄. Where we compared them, HSE06's gaps of such cells lay from about 1.5 eV under measured ones (SiO₂ and AlN) to about 1 over (Nb₂O₅), so whether a level near an edge is in a real film's gap isn't settled.", "check_against_measurements": "In HSE06, eleven vertical levels in amorphous oxides were 0.9 eV from measured absorption, photoemission and detrapping energies (root mean square), which misses our bar of 0.6, though an absorption also has the attraction that these leave out. The error in a change was 1.2 eV, against 2.1 for predicting none. HSE06's thermodynamic levels in two silicate glasses failed against redox potentials in melts: under 80% of pairs were in order, and changes were worse than predicting none. A melt compensates each charge and these cells don't, and the errors follow the defect's charge, by about 1 eV for each unit.", "definitions": "A level is the Fermi level at which two relaxed charges are equal in energy, whatever barrier lies between them. A vertical level keeps the atoms of its first charge, and has no attraction between electron and hole. Each method's edges are its own highest filled and lowest empty levels of the same cell with nothing added. They can be tail states, and they and the film's own traps can lie on the miscoordinated atoms that a fast quench leaves. U is the level at which a charge gains an electron less that at which it loses one. It is given only at sites where every carrier is on or beside the defect, so its mean needn't be the difference of the mean levels. A carrier counts as spread if under about half of it lies in a sphere of 15 atoms' volume. So small a cell can't hold a shallow, hydrogen-like state. A state with no unpaired electron is spin-restricted. Each method has its own state of each charge, which is the lowest that it found, except that one with a spread carrier has to be 0.7 eV lower to count, and one with a carrier trapped elsewhere 0.5 eV. Charges that weren't tried can be lower, as the film itself can trap further carriers. A bond is any contact within 0.45 Å of the covalent radii's sum that no third atom bridges at over 80°. Formation energies have the Fermi level at the method's own valence edge, and exchange atoms with H₂ molecules and O₂ molecules. They leave out what the glass itself gained, where undoing the defect shows a gain.", "charges_tried": ["+1", "0", "−1"], "sites": 6, "levels": [{"charges": "+1/0", "above_valence_edge_in_hse06_ev": {"mean": 5.27, "standard_deviation": 0.51, "sites": 6}, "below_conduction_edge_in_hse06_ev": {"mean": 0.19, "standard_deviation": 0.46, "sites": 6}, "above_valence_edge_by_site_in_hse06_ev": [5.94, 5.48, 5.15, 4.53, 5.62, 4.9], "above_valence_edge_in_r2scan_ev": {"mean": 4.35, "standard_deviation": 0.54, "sites": 6}, "notes_on_hse06": ["At 3 of the 6 sites the spin changes on the atoms beside the H, and hardly on the H itself.", "At 2 of the 6 sites it lies above the conduction edge, so charge 0 is at best metastable."]}, {"charges": "0/−1", "above_valence_edge_in_hse06_ev": {"mean": 4.38, "standard_deviation": 0.37, "sites": 6}, "below_conduction_edge_in_hse06_ev": {"mean": 1.09, "standard_deviation": 0.27, "sites": 6}, "above_valence_edge_by_site_in_hse06_ev": [4.9, 4.74, 4.06, 4.36, 4.19, 4.01], "above_valence_edge_where_all_carriers_are_on_or_beside_the_defect_in_hse06_ev": {"mean": 4.44, "standard_deviation": 0.37, "sites": 5}, "above_valence_edge_in_r2scan_ev": {"mean": 3.61, "standard_deviation": 0.35, "sites": 6}, "notes_on_hse06": ["At 3 of the 6 sites the spin changes on the atoms beside the H, and hardly on the H itself.", "At 1 of the 6 sites a carrier lies mainly on the film's atoms beyond the defect's first neighbours at charge −1, in a trap that the film has anyway or that the defect made."]}, {"charges": "+1/−1", "above_valence_edge_in_hse06_ev": {"mean": 4.82, "standard_deviation": 0.39, "sites": 6}, "below_conduction_edge_in_hse06_ev": {"mean": 0.64, "standard_deviation": 0.31, "sites": 6}, "above_valence_edge_by_site_in_hse06_ev": [5.42, 5.11, 4.6, 4.45, 4.9, 4.46], "above_valence_edge_where_all_carriers_are_on_or_beside_the_defect_in_hse06_ev": {"mean": 4.87, "standard_deviation": 0.42, "sites": 5}, "above_valence_edge_in_r2scan_ev": {"mean": 3.98, "standard_deviation": 0.4, "sites": 6}, "notes_on_hse06": ["At 1 of the 6 sites a carrier lies mainly on the film's atoms beyond the defect's first neighbours at charge −1, in a trap that the film has anyway or that the defect made."]}], "vertical_levels": [{"from_charge": "0", "to_charge": "+1", "above_valence_edge_in_hse06_ev": {"mean": 2.84, "standard_deviation": 0.66, "sites": 6}, "below_conduction_edge_in_hse06_ev": {"mean": 2.63, "standard_deviation": 0.54, "sites": 6}, "above_valence_edge_by_site_in_hse06_ev": [3.57, 2.95, 3.39, 2.55, 2.83, 1.73]}, {"from_charge": "0", "to_charge": "−1", "above_valence_edge_in_hse06_ev": {"mean": 5.76, "standard_deviation": 0.35, "sites": 2}, "below_conduction_edge_in_hse06_ev": {"mean": -0.41, "standard_deviation": 0.23, "sites": 2}, "above_valence_edge_by_site_in_hse06_ev": [null, null, null, 6.01, null, 5.52], "notes_on_hse06": ["At 4 of the 6 sites there is no value, as a carrier lay away from the defect, the orbital nearest the gap wasn't the defect's, the changed state wasn't found on it, or a calculation failed. The mean leaves such sites out.", "At 2 of the 6 sites it lies within the conduction band."]}, {"from_charge": "−1", "to_charge": "0", "above_valence_edge_in_hse06_ev": {"mean": 2.55, "standard_deviation": 0.28, "sites": 4}, "below_conduction_edge_in_hse06_ev": {"mean": 2.93, "standard_deviation": 0.13, "sites": 4}, "above_valence_edge_by_site_in_hse06_ev": [2.8, 2.78, null, 2.42, null, 2.22], "notes_on_hse06": ["At 2 of the 6 sites there is no value, as a carrier lay away from the defect, the orbital nearest the gap wasn't the defect's, the changed state wasn't found on it, or a calculation failed. The mean leaves such sites out."]}], "u_by_charge_in_hse06_ev": {"0": {"mean": -0.85, "standard_deviation": 0.46, "sites": 5}}, "states_in_hse06": [{"charge": "+1", "sites_where_it_is_the_lowest_of_the_charges_tried_somewhere_in_the_gap": 6, "sites_by_unpaired_electrons": {"0": 6}, "bonds_of_the_added_H": {"Al": {"mean_number": 1.3, "mean_length_angstrom": 1.68}}, "formation_energy_in_hse06_ev": {"mean": 1.54, "standard_deviation": 0.57, "sites": 6}, "formation_energy_in_r2scan_ev": {"mean": 2.62, "standard_deviation": 0.6, "sites": 6}}, {"charge": "0", "sites_by_where_its_carriers_lie": {"on or beside the defect": 6}, "sites_where_it_is_the_lowest_of_the_charges_tried_somewhere_in_the_gap": 0, "sites_by_unpaired_electrons": {"1": 6}, "sites_by_element_with_most_spin": {"Al": 6}, "spin_on_the_added_H_where_the_state_has_unpaired_electrons": {"mean": 0.15, "standard_deviation": 0.01, "sites": 6}, "bonds_of_the_added_H": {"Al": {"mean_number": 2.0, "mean_length_angstrom": 1.8}}, "formation_energy_in_hse06_ev": {"mean": 6.81, "standard_deviation": 0.4, "sites": 6}, "formation_energy_in_r2scan_ev": {"mean": 6.97, "standard_deviation": 0.39, "sites": 6}}, {"charge": "−1", "sites_by_where_its_carriers_lie": {"on or beside the defect": 5, "some trapped elsewhere in the film": 1}, "sites_where_it_is_the_lowest_of_the_charges_tried_somewhere_in_the_gap": 6, "sites_by_unpaired_electrons": {"0": 6}, "the_guests_spin_and_bonds_are_of": "the 5 of these sites with no carrier elsewhere", "bonds_of_the_added_H": {"Al": {"mean_number": 1.6, "mean_length_angstrom": 1.73}}, "formation_energy_in_hse06_ev": {"mean": 11.19, "standard_deviation": 0.48, "sites": 6}, "formation_energy_in_r2scan_ev": {"mean": 10.59, "standard_deviation": 0.49, "sites": 6}}], "film": {"cells": 6, "atoms_in_a_cell": {"Al": 44, "O": 66}, "atoms_of_all_its_cells_by_number_of_bonds_in_r2scan": {"Al": {"4": 123, "5": 122, "6": 19}, "O": {"2": 13, "3": 342, "4": 41}}, "density_in_r2scan_rvv10_g_per_cm3": 3.18, "static_dielectric_constant_in_r2scan": 7.95, "electronic_dielectric_constant_in_r2scan": 2.79, "gap_in_hse06_ev": 5.46, "gap_in_r2scan_ev": 4.36, "cells_found_to_trap_one_hole_stably_with_nothing_added_in_hse06": "6 of 6", "level_of_that_hole_above_valence_edge_in_hse06_ev": {"mean": 0.62, "standard_deviation": 0.25, "sites": 6}, "cells_found_to_trap_one_electron_stably_with_nothing_added_in_hse06": "0 of 6"}, "run_times": ["a batch of r²SCAN relaxations in our DFT code, 103 runs (110 atoms): 11 to 738 s each on 16 vCPUs (AMD EPYC, Intel Xeon).", "a batch of r²SCAN single points in our DFT code, 6 runs (110 atoms): 9 to 12 s each on 16 vCPUs (AMD EPYC).", "a batch of HSE06 relaxations in our DFT code, 32 runs (2 to 110 atoms): 13 to 475 s each on 16 vCPUs (AMD EPYC).", "a batch of HSE06 single points in our DFT code, 12 runs (110 atoms): 19 to 211 s each on 16 vCPUs (AMD EPYC, Intel Xeon)."]}